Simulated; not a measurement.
{"formula": "Pd3AuGa4", "space_group": "R3", "property": "Bader charges", "method": {"name": "r²SCAN, with Bader's analysis of the density", "program": "our DFT code", "known_error": "In our tests on over 100 crystals, our DFT code's and VASP's mean charges of an element differed by 0.01 e in the median, and by about 0.3 e at most, in perchlorates, where our DFT code's match a calculation with all the electrons."}, "notes": ["A Bader charge is not an oxidation state: in a salt it's usually smaller, and in an alloy it also counts how the atoms share the space.", "Our own script averages the atoms' charges, and gives any maximum of the density on a bond between two like atoms of a non-metal or metalloid to those atoms.", "Electrons between the atoms, as in an electride, count as an atom's unless the density has a maximum there.", "The values leave out spin–orbit coupling."], "structure": {"cell": {"a": 7.001, "c": 8.603}, "sites": [["Pd", "9b", 0.0242, 0.7581, 0], ["Au", "3a", 0, 0, 0.5231], ["Ga", "3a", 0, 0, 0.2167], ["Ga", "9b", 0.1017, 0.4009, 0.4412]], "relaxed_in": "r²SCAN", "starting_structure": "a calculated one, made by putting other elements into a structure from the Materials Project or the Crystallography Open Database and relaxing it with the learned potential PET-OMat"}, "values": {"mean_charges_e": {"Pd": -0.51, "Au": -0.71, "Ga": 0.56}, "mean_basin_volumes_Å3": {"Pd": 17.1, "Au": 19.7, "Ga": 12.7}}, "ground_state": {"method": "r²SCAN", "program": "our DFT code", "energy_above_hull_meV_per_atom": 17, "magnetic_order": "none"}, "run_times": {"this_property": ["Our DFT code, r²SCAN single point with Bader charges (8 atoms, 686 k-points): 44 s on 4 vCPUs (AMD EPYC)."]}}